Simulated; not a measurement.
{"material": "amorphous SiO₂/largely crystalline HfO₂ with an oxide layer of Ti", "family": "dipole layers between amorphous silica and largely crystalline hafnia", "design": {"dopant": "Ti", "codopant": null, "share": 50}, "added_cations_1e14_per_cm2": {"Ti": 7.26}, "method": "Learned potentials made this structure. NEP89 quenched the two films, and PET-MAD relaxed them, and then, with every mass set to 25 u, melted the middle of the stack at 5000 K, held it at 3200 K for 4.5 ps, cooled it to 1400 K in 9 ps and then to 100 K, and relaxed it. r²SCAN at 500 eV (PAW, Γ point, dipole correction) then relaxed it for up to 12 steps, towards 0.12 eV/Å. Atoms tagged 0 stayed where the potentials put them, and those tagged 2 moved as one body. The undoped stacks' and crystalline oxides' values were calculated beforehand in the DFT code, with the same PAW files. A threshold shift is the vacuum step of a blank, which is the same stack with a layer of HfO₂, less this stack's.", "check_against_measurements": "This method missed its check: for six elements, differences between mean shifts were 0.32 V off, where 0.25 was allowed and predicting no change gives 0.44. That supports a large change's direction, and not its size. The other quantities are unchecked. Measured with Ti alone, in other stacks: about +0.25 V for 1 nm of its oxide (Maeng et al., Applied Physics Letters 96, 082905, 2010).", "limits": "There is no silicon channel, gate metal or fixed charge, and the layer was put at the interface by hand. The potentials have no explicit long-range electrostatics. PET-MAD's energies favour large dipoles more than r²SCAN's do, so it probably exaggerates differences between layers. The slab's free faces can set its gap. The melt's height is fixed by an assumed volume for each oxide, which the added thickness mostly repeats.", "note": "This is one small glass. Its step scatters from glass to glass by 0.6 to 1.2 V, depending on the layer, so only the mean of many is a prediction. A state's shares are as the DFT code divides it among the atoms, and another division would give other shares.", "zero_of_the_shifts": "The blank only adds HfO₂ to HfO₂, which should shift nothing, yet its vacuum step lies 0.26 ± 0.05 V from that of the stack with no layer, for an unknown cause. So the zero of these shifts is unsure by about that much, and those from the blank were mostly more negative than the measured ones. This layer's mean shift is negative from the blank and positive from the stack with no layer, so the calculation doesn't show which way it moves a threshold.", "threshold_shift_of_all_cells_V": {"mean": -0.029, "standard_error": 0.062, "cells": 127, "mean_from_the_stack_with_no_layer": 0.234}, "r2SCAN": {"vacuum_step_hafnia_less_silica_eV": -2.076, "slab_gap_eV": 3.099, "highest_filled_state_shares": {"O": 0.95, "Si": 0.01, "Hf": 0.02, "Ti": 0.02}, "lowest_empty_state_shares": {"O": 0.23, "Si": 0.0, "Hf": 0.06, "Ti": 0.7}, "threshold_shift_V": 0.286, "largest_force_left_eV_per_angstrom": 0.112, "dopants": {"Ti": {"effective_coordination_number": 4.44, "oxygen_bond_angstrom": 1.868, "share_of_its_oxygens_on_Si": 0.41, "share_of_its_oxygens_on_Hf": 0.62}}, "Si_O_Si_bridges": 40, "oxygens_on_one_Si": 16, "O_O_bonds": 0}, "structure_from_the_learned_potentials": {"cell_angstrom": [10.5, 10.5, 29.0], "elements": "O O Si O Si O Si O O O O Si O Si O O Si O O O O O O Si O O O O Si O O O Si Si Si O O Si O O Si O Si O O Si Si O O Si O Si Si O Si Si O O O O O O O O O O O Si O O Si Si Hf O O Hf O Hf Hf O O O O O O Hf O Hf O O O O O Hf Hf O Hf Hf O O Hf Hf O O Hf Hf Hf O O Hf O Hf O O O O O O Hf Hf O O O Hf O Hf O O O O O O O O O O O O Hf O O O Hf Hf Ti O Ti O O O O O O Ti O Ti O Ti Ti O O O O O Ti Ti O O", "tags": "111000110001001010101111110011110111101001001100010100001011100110110101222222112212222211212222122111211211212111222212121211211121111121121121111111111111111111111111", "positions_angstrom": [[7.088, 2.838, 10.653], [2.963, 5.403, 10.06], [1.502, 5.906, 10.551], [10.055, 2.446, 9.043], [4.059, 4.326, 6.093], [10.076, 6.903, 7.885], [2.62, 7.125, 12.838], [7.465, 3.898, 16.042], [9.13, 8.247, 6.006], [6.52, 6.773, 7.848], [8.006, 0.011, 5.938], [4.346, 8.716, 10.732], [5.602, 4.932, 6.027], [1.937, 6.441, 5.785], [1.272, 7.336, 9.813], [5.473, 0.71, 6.676], [3.078, 4.719, 14.635], [7.048, 4.171, 8.08], [6.058, 1.404, 15.612], [9.766, 10.467, 7.791], [9.252, 0.492, 10.311], [5.62, 8.024, 10.02], [3.533, 9.472, 9.52], [2.912, 0.496, 9.429], [4.914, 3.769, 9.608], [8.523, 7.195, 12.138], [3.003, 5.303, 5.247], [2.064, 6.485, 7.411], [0.13, 10.485, 11.024], [2.53, 3.688, 13.55], [0.363, 4.838, 10.086], [3.285, 6.217, 14.027], [3.913, 1.186, 6.52], [8.674, 8.391, 11.086], [6.528, 4.059, 9.681], [4.708, 9.836, 11.844], [1.489, 6.179, 12.134], [9.46, 9.825, 6.301], [6.947, 5.404, 10.5], [7.665, 1.368, 8.133], [1.809, 9.397, 6.043], [8.253, 7.95, 9.602], [6.841, 5.403, 7.025], [6.835, 9.361, 8.052], [10.222, 8.902, 11.261], [0.66, 3.239, 9.93], [6.793, 7.977, 8.907], [0.389, 10.054, 5.518], [3.007, 0.001, 5.81], [4.193, 0.871, 12.039], [3.948, 2.685, 5.801], [3.422, 4.162, 9.137], [1.074, 7.456, 8.246], [0.328, 6.162, 5.48], [9.141, 1.09, 8.808], [9.542, 6.713, 6.358], [7.91, 2.256, 13.257], [3.537, 4.511, 7.574], [2.149, 3.138, 9.28], [5.461, 1.718, 12.503], [3.718, 1.345, 10.546], [3.166, 1.264, 7.965], [1.465, 8.93, 7.606], [8.724, 4.978, 13.323], [3.584, 7.591, 11.621], [2.218, 7.992, 5.281], [1.92, 8.389, 13.536], [6.705, 2.708, 12.267], [8.254, 5.712, 6.245], [1.364, 0.292, 9.995], [6.946, 0.243, 7.182], [6.127, 10.285, 15.78], [9.758, 8.791, 23.315], [2.755, 2.294, 21.746], [8.004, 4.698, 23.742], [8.007, 0.884, 22.227], [9.753, 2.296, 21.744], [4.506, 0.884, 22.23], [8.948, 3.485, 14.447], [7.941, 1.122, 20.134], [2.755, 7.541, 21.73], [1.006, 9.936, 23.747], [9.589, 8.926, 17.799], [8.01, 9.94, 23.748], [9.757, 5.014, 21.927], [6.257, 8.792, 23.319], [6.255, 10.268, 21.938], [1.008, 6.129, 22.21], [5.371, 3.166, 17.751], [2.58, 3.635, 18.288], [4.503, 9.939, 23.753], [8.04, 6.743, 16.601], [9.762, 7.542, 21.727], [2.757, 3.547, 23.328], [6.256, 3.55, 23.323], [8.004, 2.254, 23.699], [0.873, 10.311, 17.654], [9.755, 3.548, 23.326], [9.758, 10.268, 21.932], [4.457, 6.319, 20.123], [1.287, 6.735, 16.726], [2.85, 2.165, 19.622], [4.508, 2.252, 23.703], [4.519, 3.557, 20.038], [4.31, 4.908, 18.568], [1.007, 0.883, 22.226], [9.61, 2.316, 19.637], [1.025, 6.517, 20.142], [1.006, 7.493, 23.686], [9.889, 7.663, 19.578], [1.007, 4.692, 23.744], [8.565, 4.964, 17.621], [10.334, 3.848, 18.599], [4.56, 8.69, 19.266], [6.256, 5.015, 21.922], [8.009, 7.499, 23.681], [6.252, 2.294, 21.743], [2.758, 5.012, 21.93], [2.575, 7.735, 19.52], [8.007, 6.132, 22.208], [0.2, 2.545, 14.284], [4.508, 4.696, 23.744], [7.863, 3.494, 19.028], [2.756, 8.79, 23.318], [0.984, 1.507, 20.07], [6.3, 7.264, 19.588], [1.002, 2.249, 23.7], [4.429, 4.189, 15.382], [6.246, 4.18, 12.794], [1.061, 1.856, 17.016], [6.258, 7.545, 21.729], [2.88, 6.294, 18.09], [9.556, 0.84, 18.25], [1.936, 8.477, 17.475], [0.526, 10.161, 15.696], [6.303, 0.681, 18.348], [4.51, 7.498, 23.681], [8.137, 6.368, 19.98], [6.22, 2.378, 19.58], [2.756, 10.266, 21.934], [8.72, 8.85, 14.339], [4.545, 1.017, 20.069], [4.507, 6.131, 22.209], [0.259, 9.297, 14.001], [0.982, 3.548, 17.103], [0.926, 9.047, 19.654], [7.999, 10.286, 18.416], [7.507, 9.753, 16.588], [6.117, 5.817, 18.226], [7.672, 8.849, 19.453], [0.046, 7.57, 15.421], [0.752, 2.655, 11.435], [0.386, 0.35, 12.603], [8.88, 8.191, 16.155], [2.836, 0.487, 18.327], [7.154, 8.557, 13.256], [6.106, 9.573, 14.361], [1.47, 2.239, 13.054], [7.261, 5.682, 12.348], [6.264, 6.988, 13.186], [4.858, 9.811, 16.686], [1.968, 4.923, 15.885], [7.59, 9.445, 11.734], [10.24, 6.389, 17.944], [5.802, 3.145, 15.993], [4.561, 10.284, 18.407], [9.889, 4.313, 16.228], [2.941, 1.053, 13.043]]}, "structure_after_r2SCAN": {"cell_angstrom": [10.5, 10.5, 29.0], "elements": "O O Si O Si O Si O O O O Si O Si O O Si O O O O O O Si O O O O Si O O O Si Si Si O O Si O O Si O Si O O Si Si O O Si O Si Si O Si Si O O O O O O O O O O O Si O O Si Si Hf O O Hf O Hf Hf O O O O O O Hf O Hf O O O O O Hf Hf O Hf Hf O O Hf Hf O O Hf Hf Hf O O Hf O Hf O O O O O O Hf Hf O O O Hf O Hf O O O O O O O O O O O O Hf O O O Hf Hf Ti O Ti O O O O O O Ti O Ti O Ti Ti O O O O O Ti Ti O O", "tags": "111000110001001010101111110011110111101001001100010100001011100110110101222222112212222211212222122111211211212111222212121211211121111121121121111111111111111111111111", "positions_angstrom": [[7.128, 2.801, 10.598], [2.952, 5.401, 10.041], [1.492, 5.906, 10.526], [10.055, 2.446, 9.043], [4.059, 4.326, 6.093], [10.076, 6.903, 7.885], [2.624, 7.14, 12.768], [7.551, 3.799, 15.843], [9.13, 8.247, 6.006], [6.52, 6.773, 7.848], [8.006, 0.011, 5.938], [4.345, 8.702, 10.677], [5.602, 4.932, 6.027], [1.937, 6.441, 5.785], [1.258, 7.35, 9.817], [5.473, 0.71, 6.676], [3.136, 4.725, 14.466], [7.048, 4.171, 8.08], [6.056, 1.374, 15.374], [9.766, 10.467, 7.791], [9.259, 0.48, 10.305], [5.631, 7.993, 10.018], [3.554, 9.469, 9.47], [2.924, 0.488, 9.411], [4.909, 3.746, 9.613], [8.538, 7.155, 12.072], [3.003, 5.303, 5.247], [2.064, 6.485, 7.411], [0.151, 10.5, 10.999], [2.707, 3.691, 13.333], [0.353, 4.848, 10.048], [3.324, 6.256, 13.947], [3.913, 1.186, 6.52], [8.685, 8.364, 11.039], [6.522, 4.02, 9.661], [4.718, 9.8, 11.798], [1.486, 6.168, 12.113], [9.46, 9.825, 6.301], [6.93, 5.35, 10.511], [7.665, 1.368, 8.133], [1.809, 9.397, 6.043], [8.279, 7.93, 9.554], [6.841, 5.403, 7.025], [6.835, 9.361, 8.052], [10.215, 8.921, 11.308], [0.66, 3.25, 9.913], [6.793, 7.977, 8.907], [0.389, 10.054, 5.518], [3.007, 0.001, 5.81], [4.249, 0.84, 12.011], [3.948, 2.685, 5.801], [3.421, 4.154, 9.131], [1.074, 7.456, 8.246], [0.328, 6.162, 5.48], [9.141, 1.09, 8.808], [9.542, 6.713, 6.358], [8.101, 2.098, 13.101], [3.537, 4.511, 7.574], [2.147, 3.133, 9.269], [5.557, 1.644, 12.435], [3.716, 1.33, 10.546], [3.166, 1.264, 7.965], [1.465, 8.93, 7.606], [8.922, 4.891, 13.108], [3.578, 7.572, 11.541], [2.218, 7.992, 5.281], [1.932, 8.41, 13.448], [6.833, 2.596, 12.216], [8.254, 5.712, 6.245], [1.376, 0.274, 9.963], [6.946, 0.243, 7.182], [6.062, 10.258, 15.574], [9.693, 8.741, 23.044], [2.689, 2.243, 21.475], [7.938, 4.647, 23.47], [7.942, 0.833, 21.955], [9.688, 2.246, 21.472], [4.44, 0.833, 21.958], [9.056, 3.426, 14.27], [7.881, 1.061, 19.873], [2.69, 7.491, 21.458], [0.941, 9.885, 23.476], [9.496, 8.868, 17.611], [7.944, 9.89, 23.476], [9.692, 4.964, 21.656], [6.192, 8.742, 23.048], [6.19, 10.218, 21.666], [0.943, 6.079, 21.938], [5.413, 3.105, 17.472], [2.55, 3.533, 17.965], [4.438, 9.889, 23.481], [7.978, 6.684, 16.377], [9.696, 7.492, 21.456], [2.692, 3.497, 23.056], [6.191, 3.5, 23.051], [7.939, 2.204, 23.427], [0.799, 10.214, 17.474], [9.69, 3.498, 23.054], [9.693, 10.218, 21.66], [4.386, 6.236, 19.836], [1.21, 6.62, 16.457], [2.781, 2.098, 19.34], [4.442, 2.202, 23.432], [4.457, 3.498, 19.727], [4.27, 4.832, 18.233], [0.941, 0.832, 21.954], [9.558, 2.254, 19.359], [0.966, 6.447, 19.879], [0.941, 7.443, 23.414], [9.821, 7.6, 19.331], [0.942, 4.641, 23.472], [8.542, 4.927, 17.418], [10.301, 3.771, 18.317], [4.511, 8.602, 18.983], [6.191, 4.965, 21.65], [7.944, 7.449, 23.409], [6.186, 2.244, 21.471], [2.693, 4.962, 21.658], [2.514, 7.636, 19.23], [7.942, 6.082, 21.936], [0.399, 2.6, 14.294], [4.443, 4.646, 23.472], [7.833, 3.44, 18.81], [2.691, 8.74, 23.046], [0.922, 1.426, 19.811], [6.22, 7.199, 19.314], [0.937, 2.198, 23.428], [4.461, 4.28, 15.308], [6.424, 4.034, 12.893], [0.99, 1.742, 16.86], [6.193, 7.495, 21.457], [2.812, 6.196, 17.809], [9.472, 0.771, 18.0], [1.839, 8.356, 17.237], [0.405, 10.073, 15.532], [6.226, 0.626, 18.112], [4.445, 7.448, 23.409], [8.083, 6.298, 19.702], [6.171, 2.331, 19.305], [2.691, 10.216, 21.662], [8.652, 8.843, 14.189], [4.477, 0.97, 19.814], [4.442, 6.081, 21.937], [0.206, 9.239, 13.821], [0.952, 3.439, 16.803], [0.871, 8.983, 19.411], [7.923, 10.22, 18.195], [7.416, 9.697, 16.394], [6.07, 5.763, 17.951], [7.58, 8.786, 19.236], [-0.031, 7.487, 15.172], [0.76, 2.681, 11.422], [0.45, 0.386, 12.556], [8.844, 8.126, 15.961], [2.772, 0.392, 18.105], [7.103, 8.478, 13.144], [6.019, 9.5, 14.181], [1.585, 2.234, 12.985], [7.355, 5.594, 12.313], [6.322, 6.836, 13.184], [4.755, 9.817, 16.434], [1.947, 4.838, 15.622], [7.565, 9.396, 11.639], [10.18, 6.358, 17.712], [5.854, 3.133, 15.717], [4.497, 10.222, 18.17], [9.921, 4.397, 15.996], [3.036, 1.034, 13.058]]}, "run_times": ["melt and quench of 2 cells with the learned potential PET-MAD, 64 runs (168 atoms): 2,288 to 5,323 s each on 4 vCPUs (AMD EPYC, Intel Xeon).", "r²SCAN relaxation, 128 runs (168 atoms): 71 to 881 s each on 16 vCPUs (AMD EPYC, Intel Xeon).", "HSE06 single point, 4 runs (168 atoms): 429 to 846 s each on 16 vCPUs (AMD EPYC, Intel Xeon)."]}